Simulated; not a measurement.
{"formula": "Rb6IBr2Cl3", "space_group": "C2/m", "property": "band gap", "method": {"name": "HSE06, without phonons or spin–orbit coupling, but for the values that name the coupling", "program": "dft"}, "notes": ["The change that spin–orbit coupling makes to the gap is from HSE06 made self-consistent with it."], "structure": {"cell": {"a": 20.884, "b": 4.787, "c": 9.59, "beta": 103.4}, "sites": [["Rb", "4i", 0.1643, 0, 0.5891], ["Rb", "4i", 0.1741, 0, 0.0794], ["Rb", "4i", 0.4977, 0, 0.2704], ["I", "2a", 0, 0, 0], ["Br", "4i", 0.3326, 0, 0.6656], ["Cl", "2c", 0, 0, 0.5], ["Cl", "4i", 0.3346, 0, 0.1691]], "relaxed_in": "r²SCAN+rVV10", "starting_structure": "a calculated one from the Alexandria database"}, "values": {"band_gap_eV": 5.01, "gap_type": "direct", "valence_top_at": "Γ", "conduction_bottom_at": "Γ", "least_direct_gap_eV": 5.01, "band_gap_with_spin_orbit_eV": 4.8, "least_direct_gap_with_spin_orbit_eV": 4.8}, "ground_state": {"method": "r²SCAN+rVV10", "program": "dft", "energy_above_hull_meV_per_atom": 14, "band_gap_eV": 4.41, "band_gap_with_spin_orbit_eV": 4.22, "magnetic_order": "none"}, "notes_on_the_results": {"on_the_method": {"known_error": "In our tests on ten ionic halides to which it gave 4 to 6 eV, HSE06 was 1.1 to 2.6 eV narrower than the measured band gap."}}, "run_times": {"this_property": ["HSE06 single point with band energies (12 atoms, 15 k-points, bands at 5 k-points): 16 s on 16 vCPUs (Intel Xeon).", "HSE06 single point (12 atoms, 10 k-points): 15 s on 16 vCPUs (Intel Xeon).", "HSE06+SOC single point (12 atoms, 10 k-points): 59 s on 16 vCPUs (Intel Xeon).", "Together these used 24 vCPU-minutes."]}}